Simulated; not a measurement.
{"formula": "ScWN3", "space_group": "P2_1/m", "property": "refractive index and optical absorption", "method": {"name": "r²SCAN by independent particles, moved to HSE06's gap, without excitons, local fields, phonons or spin–orbit coupling", "program": "dft", "known_error": "In our tests on 54 crystals with direct gaps over 1.2 eV, it missed the refractive index measured below the gap by 3% on average, while Abbe numbers were about a quarter too high, and absorption near the edge was often only half the measured."}, "notes": ["If p, d or f levels of W form a band edge, spin–orbit coupling mixes them, which can brighten a weak or forbidden transition, though not one that parity forbids, and can shrink the spread between polarisations.", "The onsets share the error of HSE06's gap. In our tests on 150 semiconductors to which it gave 1 to 4 eV, HSE06 missed the measured gap by 0.3 eV on average, and was up to about 1 eV too narrow in ionic ones.", "The remaining notes are on the crystal's structure and ground state.", "The gap in r²SCAN is typically 20 to 30% too narrow, by our tests."], "caution": "Some of these results are doubtful; see the notes after them.", "structure": {"cell": {"a": 5.458, "b": 3.319, "c": 7.559, "beta": 99.1}, "sites": [["Sc", "2e", 0.2328, 0.25, 0.4198], ["W", "2e", 0.3237, 0.25, 0.8229], ["N", "2e", 0.0397, 0.25, 0.6559], ["N", "2e", 0.5338, 0.25, 0.654], ["N", "2e", 0.6948, 0.25, 0.0559]], "relaxed_in": "r²SCAN", "starting_structure": "a calculated one from the Alexandria database"}, "values": {"refractive_index_at_long_wavelengths": 2.75, "electronic_permittivity": 7.58, "refractive_index_at_589_nm": 3.06, "refractive_index_at_589_nm_by_polarisation": {"at 9° from c": 2.8, "nearly perpendicular to the bc plane": 3.11, "along b": 3.24}, "birefringence_at_long_wavelengths": 0.196, "birefringence_at_589_nm": 0.449, "abbe_number": null, "onset_of_direct_absorption_at_1_per_μm_eV": 2.22, "onset_above_band_gap_eV": 0.12, "onset_of_direct_absorption_at_10_per_μm_eV": 2.8, "direct_absorption_at_589_nm_per_μm": 0.23, "efficiency_of_an_ideal_solar_cell_0.5_μm_thick_by_direct_absorption_percent": 16.7}, "ground_state": {"method": "r²SCAN", "program": "dft", "energy_above_hull_meV_per_atom": 28, "magnetic_order": "none"}, "notes_on_the_results": {"notes": ["Every transition is moved up by 0.63 eV, which makes the least direct gap 2.10 eV, as in HSE06. That is also its band gap.", "The transition across r²SCAN's least direct gap, at Γ, is weak: its Kane energy 2|p|²/m is 0.73 eV, as a mean over polarisations. The first transition at that point whose mean Kane energy is 1 eV or more lies 0.54 eV higher.", "Some polarisation reaches 1 per μm at 2.12 eV, and at 2.90 eV all of them do, a spread of 0.79 eV. The first polarisation lies along b and the last nearly perpendicular to the ab plane, 90° apart.", "Up to 9 eV, the mean ε₂, smoothed, has peaks of 6.4 at 3.6 eV, 8.2 at 4.7 eV and 8.1 at 6.8 eV.", "Light of 589 nm lies above the direct gap, so the index there is the real part of a complex one, which we haven't tested and which can change fast with the wavelength. The mean index rises by 0.2923 from 656 to 486 nm, for an Abbe number of 7.0, which doesn't count, since the crystal absorbs at or near those wavelengths.", "Sunlight (AM1.5G) offers 12.5 mA/cm² above the band gap of 2.10 eV, of which a film 500 nm thick on a mirror, with no reflection at its front, absorbs 10.1. With only the radiative loss of a perfect absorber with that gap, a film's efficiency would be 16.7%."]}, "run_times": {"this_property": ["HSE06 single point with band energies (10 atoms, 120 k-points, bands at 1 k-point): 31 s on 16 vCPUs (AMD EPYC).", "r²SCAN single point with independent-particle optics, 2 runs (10 atoms, 120 k-points): 13 s (1 k-point for the optics, 34 empty bands) and 5.1 min (50 empty bands) on 4 vCPUs (AMD EPYC).", "Together these used 30 vCPU-minutes."]}}